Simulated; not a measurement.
{"formula": "Sc2O3", "space_group": "Ia-3", "property": "point defect", "of": {"defect": "Si on O's site"}, "method": {"name": "r²SCAN supercell at one k-point, searched from several starting structures in PBEsol, relaxed in VASP, given its energies by single points in our DFT code, corrected for its size, and set against HSE06's band edges, with VASP's changes of energy in a larger supercell of 160 atoms", "program": "VASP 6.6.1 for the supercells' structures, with our DFT code for their energies, our DFT code for the band edges and the permittivity, and pydefect 0.10.1 for the correction", "known_error": "This sort of defect wasn't checked systematically, but donors' levels deeper than 0.1 eV were 0.4 eV from measured ones on average, and anion vacancies' 0.6 eV; formation energies were 0.5 eV off for Schottky and Frenkel pairs, nearly all in halides, and a like calculation of neutral oxygen vacancies was 0.8 eV off; those tests had no larger supercell. All those tests but the oxygen vacancies' had VASP's energies for the supercells, and not our DFT code's. The cells weren't relaxed again in our DFT code, which would usually change the energies only slightly. A capture's relaxation and emission peak are more sensitive to that."}, "notes": ["The remaining notes are on the crystal's structure and ground state.", "The gap in r²SCAN is typically 20 to 30% too narrow, by our tests."], "caution": "Some of these results are doubtful; see the notes after them.", "structure": {"cell": {"a": 9.836}, "sites": [["Sc", "8a", 0, 0, 0], ["Sc", "24d", 0.2859, 0, 0.25], ["O", "48e", 0.0955, 0.1415, 0.6312]], "relaxed_in": "r²SCAN", "starting_structure": "a measured one from the Crystallography Open Database"}, "values": {"host_band_gap_eV": 5.7, "stable_charges": [4, 3, 0, -1, -2], "further_charges_may_be_stable": true, "transition_levels": [{"charges": "+4/+3", "above_valence_band_eV": 3.6, "below_conduction_band_eV": 2.09}, {"charges": "+3/0", "above_valence_band_eV": 3.71, "below_conduction_band_eV": 1.99}, {"charges": "0/-1", "above_valence_band_eV": 4.66, "below_conduction_band_eV": 1.04}, {"charges": "-1/-2", "above_valence_band_eV": 4.84, "below_conduction_band_eV": 0.86}], "formation_energy_with_fermi_level_at_valence_band_top_eV": {"+4": -9.94, "+3": -6.33, "+2": -2.54, "+1": 1.35, "0": 4.8, "-1": 9.46, "-2": 14.29}, "formation_energy_with_fermi_level_in_mid_gap_eV": null, "growth_for_these_energies": {"favours_the_defect": "most", "chemical_potentials_from_elements_at_0_K_eV": {"Si": 0.0, "O": -5.27}, "in_equilibrium_with": ["elemental Si", "solid ScSi from the Materials Project"]}, "unpaired_electrons": {"+4": 0, "+3": 1, "0": 0, "-1": 1, "-2": 0}, "capture_of_a_carrier": {"charge_before": 0, "captures": "hole", "zero_phonon_line_eV": 3.45, "relaxation_energy_eV": null, "mean_phonon_energy_meV": null, "huang_rhys_factor": null, "classical_barrier_to_nonradiative_capture_eV": null, "emission_peak_if_radiative_eV": null, "emission_width_at_300_K_eV": null}}, "ground_state": {"method": "r²SCAN", "program": "our DFT code", "energy_above_hull_meV_per_atom": 0, "magnetic_order": "none"}, "notes_on_the_results": {"notes": ["Charges from +4 to −2 were calculated, in a supercell of 80 atoms whose images lie 9.8 Å apart. There, at one mean-value k-point, away from Γ, VASP relaxed 57 defect structures with PBEsol, and then, with r²SCAN, the best at each charge that the defect held. A relaxation stops, often at its first step in the second functional, once it is predicted to gain under 4 meV more in the first or 8 meV in the second, and that gain is counted. One that runs out of steps may have up to 50 meV left. The size correction (after Kumagai and Oba) uses a static permittivity of 15.6.", "Aligned by the mean electrostatic potential, HSE06's valence-band top lies 0.68 eV below r²SCAN's, and its conduction-band bottom 0.57 eV above r²SCAN's, whose gap is 4.45 eV with the supercell's settings. Unless it is said below, a deep level stays put while those edges move, so its depth changes by that edge's shift.", "The formation energies and levels are from single points in our DFT code with r²SCAN, at the same k-point, on the structures that VASP relaxed: the perfect cell's and the defect's at charges of +4, +3, +2, +1, 0, −1 and −2. The elements' energies are our DFT code's too, as the chemical potentials are. The structures, the spins, the orbitals that decide which states count, the changes in the larger supercell and the relaxation that follows a capture are VASP's. So are r²SCAN's own gap and band edges above, and the energy by which the perfect crystal traps a carrier, which therefore compares only roughly with the energies here.", "With r²SCAN, VASP also relaxed the states that are stable or nearly so in a larger supercell, of 160 atoms whose images lie 13.9 Å apart, and corrected them likewise. That changed their energies by +0.20 eV at +4, +0.17 eV at +3, +0.09 eV at +2, −0.03 eV at +1, −0.07 eV at 0, −0.06 eV at −1 and −0.02 eV at −2. The results include those changes, while the structures, the relaxation that follows a capture and any other state's energy are the first cell's. Counting from the valence-band top, the first cell alone gave (+4/+3) at 3.64 eV; (+3/0) at 3.79 eV; (0/−1) at 4.65 eV; (−1/−2) at 4.80 eV. A still larger cell might move the formation energy by up to as much again, either way.", "The level (+3/0) takes more than one electron at once (negative U), and there the charge +2 lies 0.08 eV higher and +1 lies 0.26 eV higher.", "At a charge of −2, it has 4 Sc at 2.35 to 2.75 Å and 1 O at 2.38 Å, where O had 4 Sc at 2.08 to 2.16 Å, and lies 0.8 Å off the site. At a charge of −1, with one unpaired electron and 79% of the atoms' spin on four Sc, one O and one Si, it has 1 O at 1.87 Å, where O had 4 Sc at 2.08 to 2.16 Å (of which 4 Sc are now 2.37 to 3.11 Å away), and lies 1.1 Å off the site. At a charge of 0, it has 1 O at 1.78 Å, where O had 4 Sc at 2.08 to 2.16 Å (of which 4 Sc are now 2.40 to 3.27 Å away), and lies 1.1 Å off the site. At a charge of +3, with one unpaired electron and 55% of the atoms' spin on two Sc, it has 3 O at 1.66 to 1.70 Å, where O had 4 Sc at 2.08 to 2.16 Å (of which 4 Sc are now 2.58 to 4.44 Å away), and lies 2.2 Å off the site. At a charge of +4, it has 3 O at 1.66 to 1.70 Å, where O had 4 Sc at 2.08 to 2.16 Å (of which 4 Sc are now 2.59 to 4.48 Å away), and lies 2.1 Å off the site.", "At a charge of +2 it or the atoms near it can rearrange, but the best such structure that was found misses being stable by 0.08 eV where it comes nearest: it has 2 O at 1.72 to 1.75 Å, where O had 4 Sc at 2.08 to 2.16 Å (of which 4 Sc are now 2.55 to 3.64 Å away), and lies 1.4 Å off the site.", "At a charge of 0 the defect can capture a hole from the valence-band top, which frees 3.45 eV. The energy that the atoms then give to phonons is too sensitive to the small forces that were left on the initial structure, so it isn't given, and nor is what follows from it. Any error in HSE06's gap passes into these energies. This capture is at the level (+1/0), 3.45 eV above the valence-band top and 2.25 eV below the conduction-band bottom. That isn't among the levels above, since the state at a charge of +1 misses being stable by 0.26 eV where it comes nearest. In that state, with one unpaired electron and 34% of the atoms' spin on one Si, it has 1 O at 1.73 Å, where O had 4 Sc at 2.08 to 2.16 Å (of which 4 Sc are now 2.42 to 3.31 Å away), and lies 1.2 Å off the site. The hole is taken from its band's edge, though by this method it first traps itself in this crystal, by 0.44 eV, which would lower the zero-phonon line by as much.", "These numbers aren't settled, and are only for information. In mid-gap the formation energy came out at 1.46 eV.", "O₂ is taken as no richer than at 1000 K and 1 bar, and all else is at 0 K. With the Fermi level less than 2.48 eV above the valence-band top its energy is below zero, so it would form until it had pushed the Fermi level back.", "The size correction reaches 2.2 eV in the first supercell, so the energy at a charge of +4 is less sure. The charge −1 is stable by only 0.09 eV, which is within this method's error, so it may not be stable at all. No charge more positive than +4 was calculated, though it may reach one, so a level may be missing, and the formation energy too high. At a charge of +3 and +4 it has moved so far that it is really an interstitial beside a vacancy. Only the nearest neighbours are listed, so longer bonds may be left out. HSE06 often makes so wide a gap too narrow, by a few tenths of an eV or, in the widest, by over 2 eV, so levels may lie further from one edge or both than is given, and one just inside the true gap may be missed. The edges' error also passes into the formation energies of charged states, and of those with a shallow or localised carrier.", "The functionals r²SCAN, HSE06 and DD-RSH-CAM agree that this defect can turn positive (a donor level) or negative (an acceptor level), and that it is stable at a charge of +4, +3, 0, −1 and −2. A level counts here however deep it is, and needn't dope the crystal. Further charges may be stable in each. Of the levels that can be compared, (−1/−2) differs most: r²SCAN, HSE06 and DD-RSH-CAM put it 85%, 87% and 81% of the way up their gaps, and differ by 6% of the gap. These results aren't independent: each hybrid starts from r²SCAN's structures and spins and tries no other charge, and r²SCAN takes HSE06's band edges. The programs differ too, since r²SCAN's energies are our DFT code's and a hybrid's are VASP's, which can account for part of any disagreement. In r²SCAN, the two programs put this defect's levels up to 0.07 eV apart, or 1.2% of the gap.", "The remaining notes are on the crystal's structure and ground state.", "Only estimates put some other structures of this formula higher, so one may still be lower. They rest partly on a stored DFT result in ABINIT's r²SCAN, shifted by a fit to the scale of our DFT code's r²SCAN, and partly on a structure that a learned potential relaxed, and DFT didn't."]}, "run_times": {"this_property": ["Our DFT code, r²SCAN single point, 9 runs: from 9 s (40 atoms, 3×3×3 k-mesh) to 2.4 min (80 atoms, 1 k-point, spin-polarised, charged cell) on 4 vCPUs, summing to 7.3 min.", "Our DFT code, HSE06 single point with band energies (40 atoms, 3×3×3 k-mesh, bands at 3 k-points): 2.1 min on 16 vCPUs (AMD EPYC).", "Our DFT code, r²SCAN single point with band energies (40 atoms, 4×4×4 k-mesh, bands at 4 k-points): 6 s on 16 vCPUs (AMD EPYC).", "Our DFT code, r²SCAN DFPT Γ-point phonons, permittivity and Born charges with their ground state (40 atoms, 3×3×3 k-mesh, further k-points of its own for the field's response): 77 s on 16 vCPUs (AMD EPYC).", "pydefect, finite-size charge corrections, 57 runs: 1 to 3 s each on 4 vCPUs, summing to 2.2 min.", "Its runs, timed or not, include those on the perfect crystal, and any on an element, but not those behind its hull of competing phases."]}}